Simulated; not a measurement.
{"formula": "BaCaTe4", "space_group": "P4/nbm", "property": "large polarons", "method": {"name": "r²SCAN+rVV10, by Fröhlich's model and Feynman's solution of it, from the band masses, the Born charges and the vibrations at Γ, with the response to a field in r²SCAN", "program": "dft", "known_error": "In our tests on six simple semiconductors and halides, the electrons' coupling lay within 20% of the value that follows from measurements in five (listed by Devreese, arXiv:cond-mat/0004497) and was half of it in CuCl (whose measured phonon we took from memory), and holes, edges of d or f bands and compounds of Pb, Bi or Po weren't tested."}, "notes": ["Spin–orbit coupling is left out. Where an edge is made of the levels of Te, other than s levels, it can change that carrier's mass severalfold, and the other values change with the mass.", "Masses are in electron masses, at the polar phonons' energy from each band edge, and α is the Fröhlich coupling. The model leaves out short-range forces, which can trap a carrier whatever its α.", "Here k is in the reciprocal vectors of the cell that is given."], "caution": "Some of these results are doubtful; see the notes after them.", "structure": {"origin_choice": 2, "cell": {"a": 7.005, "c": 8.461}, "sites": [["Ba", "2a", 0.25, 0.25, 0], ["Ca", "2b", 0.25, 0.25, 0.5], ["Te", "8m", 0.1091, 0.8909, 0.2734]], "relaxed_in": "r²SCAN+rVV10", "starting_structure": "a calculated one from the Alexandria database"}, "values": {"electron_frohlich_coupling": 0.892, "electron_polaron_binding_meV": 17, "electron_polaron_mass_m_e": 0.54, "hole_frohlich_coupling": 0.734, "hole_polaron_binding_meV": 14, "hole_polaron_mass_m_e": 0.41, "mean_longitudinal_polar_phonon_meV": 19}, "ground_state": {"method": "r²SCAN+rVV10", "program": "dft", "energy_above_hull_meV_per_atom": 34, "magnetic_order": "none"}, "notes_on_the_results": {"notes": ["ε∞ is 8.65 and ε₀ is 12.8, and 1/ε∞ − 1/ε₀, as a mean over directions, is 0.0395. The longitudinal polar modes that screen most lie between 14 and 25 meV.", "Electrons, at a point near k = (0.29, 0.25, 0.04): the conductivity mass is 0.43, and α uses ⟨√m⟩² = 0.63. Summed over the polar modes, α is 0.89, and with a mean phonon of 19 meV the length √(ħ/2mω) is 17.9 Å. The polaron is bound by 17.1 meV, and its mass is 0.54. With the band's anisotropy, the coupling is taken to add to the polaron's mass as α = 1.19 would in a round band. By direction and band, the masses run from about 0.18 to 2.0 or more, so one mass stands for them only roughly.", "Holes, at Γ: the conductivity mass is 0.36, and α uses ⟨√m⟩² = 0.41. Summed over the polar modes, α is 0.73, and with a mean phonon of 19 meV the length √(ħ/2mω) is 22.1 Å. The polaron is bound by 14.0 meV, and its mass is 0.41. By direction and band, the masses run from about 0.26 to 1.5 or more, so one mass stands for them only roughly.", "With so narrow a calculated gap, ε∞ and a light band's mass can be far off, and the polarons' values with them.", "The remaining notes are on the crystal's structure and ground state.", "In r²SCAN+rVV10, a gap as narrow as this crystal's is often half the real one, or less."]}, "run_times": {"this_property": ["r²SCAN+rVV10 finite-difference Γ-point phonons with their ground state (12 atoms, 64 k-points): 83 s on 16 vCPUs (Intel Xeon).", "r²SCAN DFPT permittivity and Born charges with their ground state (12 atoms, 64 k-points, further k-points of its own for the field's response): 39 s on 16 vCPUs (AMD EPYC).", "r²SCAN+rVV10 single point with band energies, 2 runs (12 atoms, 64 k-points): 12 s (bands at 49 k-points) and 45 s (bands at 393 k-points) on 16 vCPUs (Intel Xeon).", "r²SCAN+rVV10 single point with band energies (12 atoms, 64 k-points, bands at 1 k-point): 17 s on 4 vCPUs (Intel Xeon).", "Together these used 49 vCPU-minutes."]}}